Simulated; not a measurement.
{"formula": "Ag6SbAsS6", "space_group": "R3", "property": "orbital make-up of the electronic states", "method": {"name": "r²SCAN, with Löwdin's projections of the states", "program": "our DFT code", "known_error": "In our tests on 61 crystals, our DFT code and VASP agreed within 0.05 eV on a centre and 1 point on a share nine times in ten, but another choice of orbitals often changes a share by 10 to 60% of itself, and typically moves a centre by 0.1 eV, or by 0.3 for an early metal's d and 0.7 for a metal's p."}, "notes": ["Our DFT code projects the states on free atoms' orbitals, made orthogonal by Löwdin's method, and our own script averages over energy, so counts and shares are approximate.", "A shell's centre is the mean energy of the middle 80% of its filled states, over all its element's atoms, and its marks are the means around their 10% and 90% points. Its count includes its share of the bonds, so a formally empty shell has one too.", "Energies are from the valence-band top, and states are counted down to −12 eV, or −17 for Sb 5s, Sb 5p, As 4s, As 4p and S 3p. A shell may have gaps between its marks, so its centre is a mean and needn't be a level. Weight in a distant band can pull a mark far out, and the centre too.", "The shares of the highest filled and the lowest empty state are means over any states that are degenerate with them. Those within 0.3 eV can differ, since a flatter band nearby can outweigh that state.", "The rest of the states lies in shells that aren't named, such as most elements' outer s, or in no orbital, as between the atoms. Most metals' empty p shells aren't projected on, so their neighbours' counts and shares take in part of that weight.", "These states are calculated without spin–orbit coupling, which would split Sb 5p.", "The remaining notes are on the crystal's structure and ground state.", "r²SCAN puts Cu's and Ag's filled d levels too high, so such a compound's gap is typically 0.6 to 1.1 eV too narrow, and can close."], "values": {"filled_shells": {"Ag 4d": {"electrons_per_atom": 9.8, "centre_eV": -3.89, "lower_mark_eV": -5.2, "upper_mark_eV": -2.4}, "Sb 5s": {"electrons_per_atom": 1.8, "centre_eV": -9.06, "lower_mark_eV": -14.4, "upper_mark_eV": -2.5}, "Sb 5p": {"electrons_per_atom": 2.5, "centre_eV": null, "lower_mark_eV": null, "upper_mark_eV": -1.5}, "As 4s": {"electrons_per_atom": 1.8, "centre_eV": -11.1, "lower_mark_eV": -15.4, "upper_mark_eV": -3.0}, "As 4p": {"electrons_per_atom": 2.8, "centre_eV": null, "lower_mark_eV": null, "upper_mark_eV": -1.8}, "S 3p": {"electrons_per_atom": 4.7, "centre_eV": -3.6, "lower_mark_eV": -6.3, "upper_mark_eV": -1.2}}, "shares_within_0.3_eV_of_the_valence_band_top_percent": {"S 3p": 61, "Ag 4d": 23, "Sb 5p": 2, "As 4p": 1, "As 4s": 1, "Sb 5s": 1, "the rest": 10}, "shares_within_0.3_eV_of_the_conduction_band_bottom_percent": {"Sb 5p": 25, "S 3p": 21, "As 4p": 10, "Ag 4d": 4, "As 4s": 1, "Sb 5s": 1, "the rest": 38}, "shares_of_the_highest_filled_state_percent": {"S 3p": 62, "Ag 4d": 22, "Sb 5p": 2, "As 4p": 1, "As 4s": 1, "Sb 5s": 1, "the rest": 10}, "shares_of_the_lowest_empty_state_percent": {"Sb 5p": 26, "S 3p": 20, "As 4p": 9, "Ag 4d": 5, "As 4s": 1, "Sb 5s": 1, "the rest": 38}}, "structure": {"cell": {"a": 10.862, "c": 9.166}, "sites": [["Ag", "9b", 0.027, 0.6111, 0], ["Ag", "9b", 0.0453, 0.4046, 0.4709], ["Sb", "3a", 0, 0, 0.1154], ["As", "3a", 0, 0, 0.6011], ["S", "9b", 0.2137, 0.1028, 0.4823], ["S", "9b", 0.2098, 0.7704, 0.648]], "relaxed_in": "r²SCAN", "starting_structure": "a calculated one from the Materials Project"}, "ground_state": {"method": "r²SCAN", "program": "our DFT code", "energy_above_hull_meV_per_atom": 7, "magnetic_order": "none"}, "notes_on_the_results": {"notes": ["Part of Sb 5p lies far down, among the s bands, which pull its lower mark down to −11.7 eV, and can pull its centre too, which comes out at −4.57 eV, so neither is given as a value.", "Part of As 4p lies far down, among the s bands, which pull its lower mark down to −12.4 eV, and can pull its centre too, which comes out at −5.14 eV, so neither is given as a value."]}, "run_times": {"this_property": ["Our DFT code, r²SCAN single point with density of states (14 atoms, 4×4×4 k-mesh, 9×9×9 k-mesh for the density of states): 40 s on 16 vCPUs (AMD EPYC)."]}}